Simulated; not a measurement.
{"formula": "K3Na2NpO6", "space_group": "C2/m", "property": "relaxed structure and formation energy", "method": {"name": "r²SCAN", "program": "dft", "known_error": "On compounds of Pa to Cm in our tests, with or without rVV10, it missed over 50 measured formation enthalpies by 0.07 to 0.08 eV per atom and 147 volumes by 2.2% on average."}, "notes": ["A learned potential took the relaxation's first steps, and DFT finished it. No distortion of lower symmetry was looked for, except any that an order of spins or orbitals brings, so the crystal may be unstable against one.", "The values with spin–orbit coupling rest on a further run, with no atom moved. All the others leave it out. With Pa to Cm we haven't tested the coupling's effect on the formation energy against measurement, and it can differ much between functionals and between programs.", "The hull is built from a list of measured and predicted phases of these elements, in the same method. Most of those were relaxed by a learned potential and then loosely by DFT, which in a few left the potential's cell as it was.", "In our tests the cohesive energies of Th to Cm missed by up to 1 eV per atom.", "A label such as K1 counts that element's sites, in the structure's order.", "The formation energy is relative to bcc K, bcc Na, α-Np and O₂ molecules.", "Our list of phases has no other structure of this formula, so none was compared.", "Neptunium has no stable isotope, so this crystal is radioactive.", "Where empty 5f levels set the gap, that in r²SCAN can be far narrower than a hybrid functional's, and we haven't tested it against measurement.", "With spin–orbit coupling a gap in r²SCAN is usually too narrow, so it needn't be nearer the real one than the gap without."], "values": {"formation_energy_eV_per_atom": -2.235, "energy_above_hull_meV_per_atom": 8, "cohesive_energy_eV_per_atom": 4.41, "band_gap_eV": 1.56, "gap_is_direct": false, "least_direct_gap_eV": 1.57, "density_g_per_cm3": 4.44, "volume_Å3_per_atom": 15.45, "magnetic_order": "none", "formation_energy_with_spin_orbit_eV_per_atom": -2.269, "band_gap_with_spin_orbit_eV": 1.21, "least_direct_gap_with_spin_orbit_eV": 1.22, "dimensions_of_bonding": 3, "is_polar": false, "nearest_neighbours_Å": {"Np–O": 2.03, "Na–O": 2.45, "K–O": 2.62}, "neighbours": {"K1": "6 O (4 at 2.62 and 2 at 2.95 Å)", "K2": "6 O (2 at 2.63, 2 at 2.69 and 2 at 2.87 Å)", "Na": "6 O (2 at 2.45, 2 at 2.46 and 2 at 2.48 Å) [NaO₆ octahedron, angles 71 to 100°]", "Np": "6 O (2 at 2.03 and 4 at 2.04 Å) [NpO₆ octahedron]", "O1": "1 Np at 2.03 Å, 2 Na at 2.48 Å and 3 K (2 at 2.69 and 1 at 2.95 Å)", "O2": "1 Np at 2.04 Å, 2 Na at 2.45 and 2.46 Å and 3 K (1 at 2.62, 1 at 2.63 and 1 at 2.87 Å)"}, "shortest_distances_of_other_pairs_Å": {"K–K": 3.3, "Na–Na": 3.42, "Na–Np": 3.44, "K–Na": 3.54, "K–Np": 3.62}, "lowest_mixture_of_other_formulas": [{"formula": "K5NpO6", "space_group": "C2/m", "share_of_atoms": 0.6, "formation_energy_eV_per_atom": -2.224, "structure_is_by_analogy": true}, {"formula": "Na5NpO6", "space_group": "C2/m", "share_of_atoms": 0.4, "formation_energy_eV_per_atom": -2.271, "structure_is_from": "the Materials Project"}], "energy_above_that_mixture_meV_per_atom": 8}, "structure": {"cell": {"a": 5.976, "b": 10.301, "c": 6.331, "beta": 107.89}, "sites": [["K", "2a", 0, 0, 0], ["K", "4g", 0, 0.3199, 0], ["Na", "4h", 0, 0.166, 0.5], ["Np", "2d", 0, 0.5, 0.5], ["O", "4i", 0.2892, 0, 0.697], ["O", "8j", 0.2045, 0.3599, 0.6921]], "relaxed_in": "r²SCAN", "before_relaxation": {"source": "a calculated one from the Alexandria database", "space_group": "C2/m", "cell": {"a": 6.077, "b": 10.478, "c": 6.406, "beta": 108.22}, "sites": [["K", "2a", 0, 0, 0], ["K", "4g", 0, 0.3228, 0], ["Na", "4h", 0, 0.1662, 0.5], ["Np", "2d", 0, 0.5, 0.5], ["O", "4i", 0.2914, 0, 0.6954], ["O", "8j", 0.2034, 0.3614, 0.6929]]}}, "notes_on_the_results": {"notes": ["Through its 6 O, Na shares edges with 3 Na and 3 Np. Through its 6 O, Np shares edges with 6 Na. That count leaves out K.", "No moments survive from a start with parallel spins.", "The band gap is indirect, from the zone-boundary point k = (0, 1, 0) to the zone-boundary point k = (0, 1, 0.5). The least direct gap lies at the zone-boundary point k = (0, 1, 0). Here k is in the reciprocal axes of the conventional cell."]}, "run_times": {"relaxation_and_ground_state": ["The learned potential PET-OMat, first guess at the structure, which DFT may not use (12 atoms): 11 s on 4 vCPUs (AMD EPYC).", "r²SCAN single point, 3 runs (12 atoms): from 11 s (32 k-points) to 56 s (60 k-points, spin-polarised) on 4 vCPUs (Intel Xeon), summing to 93 s.", "r²SCAN single point (12 atoms, 60 k-points, spin-polarised): 46 s on 16 vCPUs (Intel Xeon).", "r²SCAN relaxation (12 atoms, 60 k-points, 6 steps): 24 s on 16 vCPUs (Intel Xeon).", "r²SCAN single point with band energies (12 atoms, 60 k-points, bands at 119 k-points): 12 s on 16 vCPUs (Intel Xeon).", "r²SCAN single point with band energies (12 atoms, 60 k-points, bands at 31 k-points): 20 s on 4 vCPUs (Intel Xeon).", "r²SCAN+SOC single point with band energies, 2 runs (12 atoms, 32 k-points): 25 s (bands at 12 k-points) and 2.7 min (with a search for the band edges over many further k-points) on 16 vCPUs (Intel Xeon).", "Together these used 80 vCPU-minutes."]}}